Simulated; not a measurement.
{"formula": "TaMoN", "space_group": "P4/nmm", "property": "pair of antisites", "of": {"defect": "Mo and Ta on each other's sites", "charge": 0}, "method": {"name": "r²SCAN supercell, relaxed in a fixed cell", "program": "dft", "known_error": "It wasn't checked against measurement; in seven tests a larger cell changed it by up to 0.34 eV, and may change it by more where the two atoms aren't neighbours or leave their sites."}, "notes": ["Two nearby atoms of unlike elements, from among Mo and Ta, were exchanged in a supercell of 60 atoms that repeats every 9.7 Å, and all atoms were relaxed in the fixed cell.", "The values leave out spin–orbit coupling."], "values": {"energy_to_exchange_two_nearby_atoms_eV": 1.56}, "structure": {"origin_choice": 2, "cell": {"a": 3.077, "c": 7.813}, "sites": [["Ta", "2c", 0.25, 0.25, 0.1663], ["Mo", "2c", 0.25, 0.25, 0.597], ["N", "2c", 0.25, 0.25, 0.8768]], "relaxed_in": "r²SCAN", "starting_structure": "a measured one from the Crystallography Open Database"}, "ground_state": {"method": "r²SCAN", "program": "dft", "energy_above_hull_meV_per_atom": 19, "magnetic_order": "none"}, "notes_on_the_results": {"notes": ["The pair is Mo–Ta (2.86 Å), whose exchange takes 1.56 eV.", "The mean distance to the atoms that were nearest to each site goes from 2.19 to 2.21 Å with Ta on Mo's site (1 N) and from 2.21 to 2.22 Å with Mo on Ta's site (5 N).", "A learned potential (PET-OMat) gave DFT its first guess, and found no other low minimum by pushing the atoms around this pair, leaving aside any in which it goes back."]}, "run_times": {"this_property": ["The learned potential PET-OMat, relaxations of a supercell with an antisite pair (60 atoms, 1 defect position): 24 s on 16 vCPUs (AMD EPYC).", "r²SCAN relaxation in a fixed cell, 2 runs (60 atoms, 3×3×3 k-mesh): 72 s (4 steps) and 74 s (5 steps) on 16 vCPUs (AMD EPYC).", "r²SCAN single point, 3 runs (60 atoms): from 1.7 min (3×3×3 k-mesh, spin-polarised) to 4.4 min (200 k-points) on 16 vCPUs (AMD EPYC), summing to 7.8 min.", "r²SCAN single point, 2 runs (6 atoms): 4 s (270 k-points) and 20 s (2,000 k-points) on 4 vCPUs (Intel Xeon 6975P-C).", "Together these used 2.9 vCPU-hours.", "Its runs, timed or not, include those on the perfect crystal."]}}